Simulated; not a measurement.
{"formula": "Y5MgAg4", "space_group": "P4/mmm", "property": "orbital make-up of the electronic states", "method": {"name": "r²SCAN, with Löwdin's projections of the states", "program": "our DFT code", "known_error": "In our tests on 61 crystals, our DFT code and VASP agreed within 0.05 eV on a centre and 1 point on a share nine times in ten, but another choice of orbitals often changes a share by 10 to 60% of itself, and typically moves a centre by 0.1 eV, or by 0.3 for an early metal's d and 0.7 for a metal's p."}, "notes": ["Our DFT code projects the states on free atoms' orbitals, made orthogonal by Löwdin's method, and our own script averages over energy, so counts and shares are approximate.", "A shell's centre is the mean energy of the middle 80% of its filled states, over all its element's atoms, and its marks are the means around their 10% and 90% points. Its count includes its share of the bonds, so a formally empty shell has one too.", "Energies are from the Fermi level, and states are counted down to −12 eV, or −17 for Y 4d. A shell may have gaps between its marks, so its centre is a mean and needn't be a level. Weight in a distant band can pull a mark far out, and the centre too.", "Densities of states are of both spins, and are converged to about 5%, except beside narrow peaks and in dips. Those at the Fermi level are averaged over about 0.1 eV, so beside a steep edge they take in its tail.", "The rest of the states lies in shells that aren't named, such as most elements' outer s, or in no orbital, as between the atoms. Most metals' empty p shells aren't projected on, so their neighbours' counts and shares take in part of that weight.", "The d shell of Y is wide enough to take in part of the neighbours' states, so its weight in the filled states and at the Fermi level can be too high."], "values": {"filled_shells": {"Y 4d": {"electrons_per_atom": 2.2, "centre_eV": -1.69, "lower_mark_eV": -4.9, "upper_mark_eV": -0.2}, "Ag 4d": {"electrons_per_atom": 9.7, "centre_eV": -5.21, "lower_mark_eV": -5.5, "upper_mark_eV": -4.7}}, "states_at_the_fermi_level_per_eV_per_atom": 0.69, "mean_states_per_eV_per_atom_in_ranges_from_the_fermi_level": {"−1.5 to 0 eV": 0.64, "−0.3 to 0 eV": 0.64, "0 to 0.3 eV": 0.75, "0 to 1.5 eV": 0.86}, "shares_at_the_fermi_level_percent": {"Y 4d": 70, "Ag 4d": 3, "the rest": 27}, "states_at_the_fermi_level_per_eV_per_atom_of_its_element": {"Y 4d": 0.96, "Ag 4d": 0.06}}, "structure": {"cell": {"a": 3.642, "c": 18.529}, "sites": [["Y", "1a", 0, 0, 0], ["Y", "2g", 0, 0, 0.1953], ["Y", "2g", 0, 0, 0.3892], ["Mg", "1d", 0.5, 0.5, 0.5], ["Ag", "2h", 0.5, 0.5, 0.0971], ["Ag", "2h", 0.5, 0.5, 0.2951]], "relaxed_in": "r²SCAN", "starting_structure": "a calculated one from the Alexandria database"}, "ground_state": {"method": "r²SCAN", "program": "our DFT code", "energy_above_hull_meV_per_atom": 6, "magnetic_order": "none"}, "notes_on_the_results": {"notes": ["Within 1.5 eV of the Fermi level the density of states, per eV and atom and averaged over about 0.1 eV, is highest (1.79) at +0.60 eV. It stays above half of that from +0.38 to +0.78 eV. Within 1.5 eV of the Fermi level it is lowest (0.27) at the lower end of that range."]}, "run_times": {"this_property": ["Our DFT code, r²SCAN single point with density of states (10 atoms, 300 k-points, 1,296-point k-mesh for the density of states): 21 s on 16 vCPUs (AMD EPYC)."]}}